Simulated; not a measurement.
{"formula": "IrAg2Ga8", "space_group": "C2/m", "property": "electric field gradients and quadrupole couplings", "method": {"name": "r²SCAN", "program": "dft", "known_error": "These runs use's own PAW data, which differ from the ground state's."}, "notes": ["The gradients are for atoms at rest. Vzz is the tensor's principal value of largest size. A coupling is the size of eQVzz/h, for the isotope's tabulated quadrupole moment Q (Stone, IAEA, INDC(NDS)-0833, 2021). A site's number counts its element's sites in the structure's order.", "Spin–orbit coupling is left out, which can move the gradients at and beside Ir. In our tests it moved some heavy elements' by next to nothing, and Bi's in Bi₂Se₃ by over half."], "caution": "Some of these results are doubtful; see the notes after them.", "structure": {"cell": {"a": 17.232, "b": 4.267, "c": 5.324, "beta": 95.64}, "sites": [["Ir", "2a", 0, 0, 0], ["Ag", "4i", 0.3141, 0, 0.4454], ["Ga", "4i", 0.1117, 0, 0.3308], ["Ga", "4i", 0.1298, 0, 0.8187], ["Ga", "4i", 0.2905, 0, 0.9232], ["Ga", "4i", 0.4931, 0, 0.2609]], "relaxed_in": "r²SCAN", "starting_structure": "a calculated one from the Alexandria database"}, "values": {"sites": {"Ir": {"Vzz_1e21_V_per_m2": -9.61, "asymmetry": 0.31, "Vzz_axis": "along b", "isotope": "191Ir", "quadrupole_coupling_size_MHz": 190, "highest_NQR_line_MHz": 96.3}, "Ag": {"Vzz_1e21_V_per_m2": 5.75, "asymmetry": 0.75}, "Ga1": {"Vzz_1e21_V_per_m2": -14.1, "asymmetry": 0.5, "isotope": "69Ga", "quadrupole_coupling_size_MHz": 58.2, "highest_NQR_line_MHz": 30.3}, "Ga2": {"Vzz_1e21_V_per_m2": -5.93, "asymmetry": 0.59, "isotope": "69Ga", "quadrupole_coupling_size_MHz": 24.5, "highest_NQR_line_MHz": 12.9}, "Ga3": {"Vzz_1e21_V_per_m2": -4.34, "asymmetry": 0.64, "isotope": "69Ga", "quadrupole_coupling_size_MHz": 17.9, "highest_NQR_line_MHz": 9.55}, "Ga4": {"Vzz_1e21_V_per_m2": 17.1, "asymmetry": 0.01, "isotope": "69Ga", "quadrupole_coupling_size_MHz": 70.7, "highest_NQR_line_MHz": 35.3}}}, "ground_state": {"method": "r²SCAN", "program": "dft", "energy_above_hull_meV_per_atom": 64, "magnetic_order": "none"}, "notes_on_the_results": {"notes": ["At Ir, a coarser mesh of k-points changes the gradient by 6%.", "By Löwdin's projections in the DFT code, Ir's d orbitals hold 8.13 electrons, and dxy + dx²−y² − (dxz + dyz)/2 − dz² is −0.08, with z along the axis of Vzz. These counts move charge from anions to cations, so they compare only between sites with like neighbours, and to about 0.03 electron. A positive imbalance makes Vzz more positive, but uneven p orbitals, which aren't counted, often outweigh it.", "The gradient at Ir is less sure than the known error says.", "At Ag, Ga1, Ga2, Ga3 and Ga4, a coarser mesh of k-points may change the gradient by up to a quarter, or by 0.04 × 10²¹ V/m² where it is small."]}, "run_times": {"this_property": ["r²SCAN single point with electric field gradients (11 atoms, 1,050 k-points): 26 s on 16 vCPUs (Intel Xeon).", "r²SCAN single point with electric field gradients on a coarser k-mesh as a check (11 atoms, 480 k-points): 93 s on 4 vCPUs (Intel Xeon).", "r²SCAN single point (11 atoms, 480 k-points): 31 s on 16 vCPUs (Intel Xeon).", "Together these used 21 vCPU-minutes."]}}